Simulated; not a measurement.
{"formula": "Cu2InBSe4", "space_group": "I-4", "property": "band gap", "method": {"name": "HSE06, without phonons or spin–orbit coupling, but for the values that name the coupling", "program": "dft", "known_error": "In our tests on 80 compounds of Cu or Ag, HSE06 missed the measured gap by 0.35 eV on average, and was usually too narrow."}, "structure": {"cell": {"a": 5.515, "c": 10.827}, "sites": [["Cu", "2a", 0, 0, 0], ["Cu", "2c", 0, 0.5, 0.25], ["In", "2b", 0, 0, 0.5], ["B", "2d", 0, 0.5, 0.75], ["Se", "8g", 0.2059, 0.2615, 0.8579]], "relaxed_in": "r²SCAN", "starting_structure": "a calculated one from the Open Quantum Materials Database"}, "values": {"band_gap_eV": 1.72, "gap_type": "direct", "valence_top_at": "Γ", "conduction_bottom_at": "Γ", "least_direct_gap_eV": 1.72, "band_gap_with_spin_orbit_eV": 1.66}, "ground_state": {"method": "r²SCAN", "program": "dft", "energy_above_hull_meV_per_atom": 51, "band_gap_eV": 0.97, "magnetic_order": "none"}, "notes_on_the_results": {"notes": ["The gap with spin–orbit coupling is HSE06's, less the 0.06 eV that the coupling takes from the gap in r²SCAN on this structure."]}, "run_times": {"this_property": ["HSE06 single point with band energies (8 atoms, 5×5×5 k-mesh, bands at 2 k-points): 38 s on 16 vCPUs (AMD EPYC).", "r²SCAN+SOC single point with band energies (8 atoms, 5×5×5 k-mesh, with a search for the band edges over many further k-points): 20 s on 16 vCPUs (AMD EPYC).", "Together these used 15 vCPU-minutes.", "Of these, the runs added for a study of the band edges with spin–orbit coupling (methods run: r²SCAN+SOC) used 5.3 vCPU-minutes.", "A calculation may also rest on runs that weren't added for it."]}}